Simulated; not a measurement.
{"series": "Responses to fields and strains: Fluorite oxides with 2 Si on cation sites, in a cell of 32 formula units, stress-free", "what_changes": "the host", "about": "These values are gathered from the members' own records, and the series may have further members that aren't given here. A pair of members is compared in the methods that have both. The methods disagree on it if two put it in opposite orders, each by more than any stated margin, and it's otherwise too close to tell if one is within that margin. Signs are counted likewise. A percentage is null where the mean size is within the margin. Agreement between methods doesn't show that they're right.", "quantities": [{"quantity": "the polar phase's mean static permittivity", "methods_and_checks": ["DFT, for one domain at 0 K, from structures that the learned potential PET-MAD proposed. Each functional has its own relaxations. Against measurements, the static permittivity of stress-free cells in r²SCAN+rVV10 had errors of −31 to +145% (8 values) in HfO2 and its alloys and −11 to +27% (6 values) in ZrO2 and its alloys."], "members": [{"member": "Hf0.5Zr0.5O2", "note": "In HSE06 the polar cell lies 25% of the way from the pure phase to the tetragonal phase, so its piezoelectric constants can be far from an undistorted one's. In HSE06 the polar cell would deform if it were wholly free, so its permittivity is only that of a held cell.", "r²SCAN+rVV10": 25.0, "r²SCAN": 26.2, "PBEsol": 26.3, "LDA": 25.1}, {"member": "HfO2", "r²SCAN+rVV10": 23.5, "r²SCAN": 24.5, "PBEsol": 25.0, "LDA": 23.8, "HSE06": 24.1}, {"member": "ZrO2", "note": "In r²SCAN and HSE06 the polar cell lies 26 to 27% of the way from the pure phase to the tetragonal phase, so its piezoelectric constants can be far from an undistorted one's.", "r²SCAN+rVV10": 26.8, "r²SCAN": 27.8, "PBEsol": 27.9, "LDA": 26.4, "HSE06": 26.8}, {"member": "Hf0.75Zr0.25O2", "r²SCAN+rVV10": 24.6, "r²SCAN": 25.8, "PBEsol": 25.9, "LDA": 24.7, "HSE06": 25.3}, {"member": "Hf0.25Zr0.75O2", "note": "In HSE06 the polar cell lies 25% of the way from the pure phase to the tetragonal phase, so its piezoelectric constants can be far from an undistorted one's. Of two searches for the stress-free polar phase, before any neutral vacancy was added, the less distorted cell was kept, which lay 21% of the way to another phase or variant. The other, at 35%, was 6 meV per formula unit lower in r²SCAN+rVV10.", "r²SCAN+rVV10": 27.5, "r²SCAN": 28.7, "PBEsol": 28.7, "LDA": 27.4, "HSE06": 27.8}]}, {"quantity": "the polar phase's e33, in C/m²", "methods_and_checks": ["DFT, for one domain at 0 K, from structures that the learned potential PET-MAD proposed. Each functional has its own relaxations. Signs are for an axis along the polarisation, as counted from the fluorite structure. This quantity wasn't checked against measurements in HfO2 or ZrO2."], "members": [{"member": "Hf0.5Zr0.5O2", "note": "In HSE06 the polar cell lies 25% of the way from the pure phase to the tetragonal phase, so its piezoelectric constants can be far from an undistorted one's. In HSE06 the polar cell would deform if it were wholly free.", "r²SCAN+rVV10": -1.78, "r²SCAN": -1.98, "PBEsol": -1.71, "LDA": -1.65}, {"member": "HfO2", "r²SCAN+rVV10": -1.93, "r²SCAN": -2.08, "PBEsol": -1.84, "LDA": -1.78, "HSE06": -2.4}, {"member": "ZrO2", "note": "In r²SCAN and HSE06 the polar cell lies 26 to 27% of the way from the pure phase to the tetragonal phase, so its piezoelectric constants can be far from an undistorted one's.", "r²SCAN+rVV10": -1.63, "r²SCAN": -1.6, "PBEsol": -1.58, "LDA": -1.65, "HSE06": -1.73}, {"member": "Hf0.75Zr0.25O2", "r²SCAN+rVV10": -2.1, "r²SCAN": -2.29, "PBEsol": -1.96, "LDA": -1.91, "HSE06": -2.6}, {"member": "Hf0.25Zr0.75O2", "note": "In HSE06 the polar cell lies 25% of the way from the pure phase to the tetragonal phase, so its piezoelectric constants can be far from an undistorted one's. Of two searches for the stress-free polar phase, before any neutral vacancy was added, the less distorted cell was kept, which lay 21% of the way to another phase or variant. The other, at 35%, was 6 meV per formula unit lower in r²SCAN+rVV10.", "r²SCAN+rVV10": -2.08, "r²SCAN": -2.12, "PBEsol": -1.97, "LDA": -2.06, "HSE06": -2.28}], "agreement": {"margin": 0.015, "all methods": {"on_each_member's_sign": {"agree": 5, "disagree": 0}, "on_each_pair's_order": {"agree": 7, "disagree": 2, "too_close_to_tell": 1}}, "r²SCAN against r²SCAN+rVV10": {"on_each_member's_sign": {"agree": 5, "disagree": 0}, "on_each_pair's_order": {"agree": 10, "disagree": 0}, "mean_difference": -0.11, "mean_absolute_difference_as_percent_of_the_mean_size": 6.4, "mean_absolute_difference_in_changes_between_members_as_percent_of_their_mean_size": 49.2}, "PBEsol against r²SCAN+rVV10": {"on_each_member's_sign": {"agree": 5, "disagree": 0}, "on_each_pair's_order": {"agree": 9, "disagree": 0, "too_close_to_tell": 1}, "mean_difference": 0.092, "mean_absolute_difference_as_percent_of_the_mean_size": 4.8, "mean_absolute_difference_in_changes_between_members_as_percent_of_their_mean_size": 17.7}, "LDA against r²SCAN+rVV10": {"on_each_member's_sign": {"agree": 5, "disagree": 0}, "on_each_pair's_order": {"agree": 8, "disagree": 1, "too_close_to_tell": 1}, "mean_difference": 0.094, "mean_absolute_difference_as_percent_of_the_mean_size": 5.4}, "HSE06 against r²SCAN+rVV10": {"on_each_member's_sign": {"agree": 4, "disagree": 0}, "on_each_pair's_order": {"agree": 5, "disagree": 1}, "mean_difference": -0.317, "mean_absolute_difference_as_percent_of_the_mean_size": 16.4, "mean_absolute_difference_in_changes_between_members_as_percent_of_their_mean_size": 94.2}}}, {"quantity": "the polar phase's d33 with its plane clamped, in pm/V", "methods_and_checks": ["DFT, for one domain at 0 K, from structures that the learned potential PET-MAD proposed. Each functional has its own relaxations. Signs are for an axis along the polarisation, as counted from the fluorite structure. This quantity wasn't checked against measurements in HfO2 or ZrO2."], "members": [{"member": "Hf0.5Zr0.5O2", "note": "In HSE06 the polar cell lies 25% of the way from the pure phase to the tetragonal phase, so its piezoelectric constants can be far from an undistorted one's. In HSE06 the polar cell would deform if it were wholly free. The polar phase's softest strain has a modulus of 27 GPa in r²SCAN+rVV10, 1 GPa in r²SCAN, 25 GPa in PBEsol and 20 GPa in LDA, so the constants d that involve it are uncertain.", "r²SCAN+rVV10": -4.98, "r²SCAN": -13.04, "PBEsol": -4.88, "LDA": -4.17}, {"member": "HfO2", "note": "Its own record lists a doubt. The polar phase's softest strain has a modulus of 50 GPa in r²SCAN+rVV10, 33 GPa in r²SCAN, 47 GPa in PBEsol, 63 GPa in LDA and 19 GPa in HSE06, so the constants d that involve it are uncertain.", "r²SCAN+rVV10": -4.95, "r²SCAN": -5.57, "PBEsol": -4.92, "LDA": -4.46, "HSE06": -6.91}, {"member": "ZrO2", "note": "In r²SCAN and HSE06 the polar cell lies 26 to 27% of the way from the pure phase to the tetragonal phase, so its piezoelectric constants can be far from an undistorted one's. The polar phase's softest strain has a modulus of 32 GPa in r²SCAN+rVV10, 18 GPa in r²SCAN, 30 GPa in PBEsol, 38 GPa in LDA and 4 GPa in HSE06, so the constants d that involve it are uncertain.", "r²SCAN+rVV10": -4.56, "r²SCAN": -4.85, "PBEsol": -4.53, "LDA": -4.39, "HSE06": -9.09}, {"member": "Hf0.75Zr0.25O2", "note": "Its own record lists a doubt. The polar phase's softest strain has a modulus of 45 GPa in r²SCAN+rVV10, 30 GPa in r²SCAN, 44 GPa in PBEsol, 58 GPa in LDA and 16 GPa in HSE06, so the constants d that involve it are uncertain.", "r²SCAN+rVV10": -5.59, "r²SCAN": -6.49, "PBEsol": -5.42, "LDA": -4.91, "HSE06": -8.04}, {"member": "Hf0.25Zr0.75O2", "note": "In HSE06 the polar cell lies 25% of the way from the pure phase to the tetragonal phase, so its piezoelectric constants can be far from an undistorted one's. Of two searches for the stress-free polar phase, before any neutral vacancy was added, the less distorted cell was kept, which lay 21% of the way to another phase or variant. The other, at 35%, was 6 meV per formula unit lower in r²SCAN+rVV10. The polar phase's softest strain has a modulus of 46 GPa in r²SCAN+rVV10, 35 GPa in r²SCAN, 44 GPa in PBEsol, 55 GPa in LDA and 25 GPa in HSE06, so the constants d that involve it are uncertain.", "r²SCAN+rVV10": -5.51, "r²SCAN": -5.76, "PBEsol": -5.41, "LDA": -5.39, "HSE06": -6.25}], "agreement": {"margin": 0.05, "all methods": {"on_each_member's_sign": {"agree": 5, "disagree": 0}, "on_each_pair's_order": {"agree": 1, "disagree": 9}}, "r²SCAN against r²SCAN+rVV10": {"on_each_member's_sign": {"agree": 5, "disagree": 0}, "on_each_pair's_order": {"agree": 7, "disagree": 2, "too_close_to_tell": 1}, "mean_difference": -2.02, "mean_absolute_difference_as_percent_of_the_mean_size": 39.5, "mean_absolute_difference_in_changes_between_members_as_percent_of_their_mean_size": 619.5}, "PBEsol against r²SCAN+rVV10": {"on_each_member's_sign": {"agree": 5, "disagree": 0}, "on_each_pair's_order": {"agree": 8, "disagree": 0, "too_close_to_tell": 2}, "mean_difference": 0.086, "mean_absolute_difference_as_percent_of_the_mean_size": 1.7, "mean_absolute_difference_in_changes_between_members_as_percent_of_their_mean_size": 13.4}, "LDA against r²SCAN+rVV10": {"on_each_member's_sign": {"agree": 5, "disagree": 0}, "on_each_pair's_order": {"agree": 7, "disagree": 2, "too_close_to_tell": 1}, "mean_difference": 0.454, "mean_absolute_difference_as_percent_of_the_mean_size": 8.9, "mean_absolute_difference_in_changes_between_members_as_percent_of_their_mean_size": 72.1}, "HSE06 against r²SCAN+rVV10": {"on_each_member's_sign": {"agree": 4, "disagree": 0}, "on_each_pair's_order": {"agree": 2, "disagree": 4}, "mean_difference": -2.42, "mean_absolute_difference_as_percent_of_the_mean_size": 47.0, "mean_absolute_difference_in_changes_between_members_as_percent_of_their_mean_size": 324.9}}}, {"quantity": "the tetragonal phase's mean static permittivity", "methods_and_checks": ["DFT, for one domain at 0 K, from structures that the learned potential PET-MAD proposed. Each functional has its own relaxations. Against measurements, the static permittivity of stress-free cells in r²SCAN+rVV10 had errors of −31 to +145% (8 values) in HfO2 and its alloys and −11 to +27% (6 values) in ZrO2 and its alloys."], "members": [{"member": "Hf0.5Zr0.5O2", "note": "In every method the tetragonal cell has distorted with the cell's own period, and only 60 to 77% of the Hf and Zr that could have eight bonds keep them. That can halve its permittivity. In r²SCAN+rVV10 the tetragonal cell would deform if it were wholly free, so its permittivity is only that of a held cell. The other methods weren't tested for that.", "PBEsol": 121.0, "LDA": 58.8, "HSE06": 60.8}, {"member": "HfO2", "note": "In every method the tetragonal cell has distorted with the cell's own period, and only 53 to 63% of the Hf and Zr that could have eight bonds keep them. That can halve its permittivity. In r²SCAN+rVV10 the tetragonal cell would deform if it were wholly free, so its permittivity is only that of a held cell. The other methods weren't tested for that.", "PBEsol": 45.2, "LDA": 43.4, "HSE06": 79.7}, {"member": "ZrO2", "note": "In r²SCAN and HSE06 the tetragonal cell has distorted with the cell's own period, and only 73% of the Hf and Zr that could have eight bonds keep them. That can halve its permittivity. The other methods are in a less distorted form.", "r²SCAN+rVV10": 41.5, "r²SCAN": 48.2, "PBEsol": 45.1, "LDA": 34.1, "HSE06": 49.6}, {"member": "Hf0.75Zr0.25O2", "note": "In every method the tetragonal cell has distorted with the cell's own period, and only 57 to 63% of the Hf and Zr that could have eight bonds keep them. That can halve its permittivity. In r²SCAN+rVV10 the tetragonal cell would deform if it were wholly free, so its permittivity is only that of a held cell. The other methods weren't tested for that.", "PBEsol": 41.9, "LDA": 38.6, "HSE06": 39.3}, {"member": "Hf0.25Zr0.75O2", "note": "In r²SCAN+rVV10, r²SCAN, PBEsol and HSE06 the tetragonal cell has distorted with the cell's own period, and only 50 to 70% of the Hf and Zr that could have eight bonds keep them. That can halve its permittivity. The other methods are in a less distorted form.", "r²SCAN+rVV10": 46.8, "r²SCAN": 38.0, "PBEsol": 49.5, "LDA": 40.8, "HSE06": 48.6}]}, {"quantity": "the monoclinic phase's mean static permittivity", "methods_and_checks": ["DFT, for one domain at 0 K, from structures that the learned potential PET-MAD proposed. Each functional has its own relaxations. Against measurements, the static permittivity of stress-free cells in r²SCAN+rVV10 had errors of −31 to +145% (8 values) in HfO2 and its alloys and −11 to +27% (6 values) in ZrO2 and its alloys."], "members": [{"member": "Hf0.5Zr0.5O2", "r²SCAN+rVV10": 17.9, "r²SCAN": 18.2, "PBEsol": 18.8, "LDA": 18.2, "HSE06": 17.7}, {"member": "HfO2", "r²SCAN+rVV10": 17.0, "r²SCAN": 17.3, "PBEsol": 18.0, "LDA": 17.3, "HSE06": 16.7}, {"member": "ZrO2", "r²SCAN+rVV10": 18.7, "r²SCAN": 19.1, "PBEsol": 19.5, "LDA": 18.5, "HSE06": 18.4}, {"member": "Hf0.75Zr0.25O2", "r²SCAN+rVV10": 17.5, "r²SCAN": 17.8, "PBEsol": 18.4, "LDA": 17.7, "HSE06": 17.2}, {"member": "Hf0.25Zr0.75O2", "r²SCAN+rVV10": 18.2, "r²SCAN": 18.6, "PBEsol": 19.1, "LDA": 18.1, "HSE06": 18.0}], "agreement": {"margin": 0.2, "all methods": {"on_each_member's_sign": {"agree": 5, "disagree": 0}, "on_each_pair's_order": {"agree": 9, "disagree": 0, "too_close_to_tell": 1}}, "r²SCAN against r²SCAN+rVV10": {"on_each_member's_sign": {"agree": 5, "disagree": 0}, "on_each_pair's_order": {"agree": 10, "disagree": 0}, "mean_difference": 0.34, "mean_absolute_difference_as_percent_of_the_mean_size": 1.9, "mean_absolute_difference_in_changes_between_members_as_percent_of_their_mean_size": 7.3}, "PBEsol against r²SCAN+rVV10": {"on_each_member's_sign": {"agree": 5, "disagree": 0}, "on_each_pair's_order": {"agree": 10, "disagree": 0}, "mean_difference": 0.9, "mean_absolute_difference_as_percent_of_the_mean_size": 5.0, "mean_absolute_difference_in_changes_between_members_as_percent_of_their_mean_size": 9.8}, "LDA against r²SCAN+rVV10": {"on_each_member's_sign": {"agree": 5, "disagree": 0}, "on_each_pair's_order": {"agree": 9, "disagree": 0, "too_close_to_tell": 1}, "mean_difference": 0.1, "mean_absolute_difference_as_percent_of_the_mean_size": 1.2, "mean_absolute_difference_in_changes_between_members_as_percent_of_their_mean_size": 34.1}, "HSE06 against r²SCAN+rVV10": {"on_each_member's_sign": {"agree": 5, "disagree": 0}, "on_each_pair's_order": {"agree": 10, "disagree": 0}, "mean_difference": -0.26, "mean_absolute_difference_as_percent_of_the_mean_size": 1.5, "mean_absolute_difference_in_changes_between_members_as_percent_of_their_mean_size": 7.3}}}]}